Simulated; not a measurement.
{"formula": "BaSrAuBi", "space_group": "F-43m", "property": "dielectric response", "method": {"name": "r²SCAN perturbation theory for the field, and r²SCAN+rVV10 finite displacements for the vibrations, at 0 K", "program": "dft"}, "notes": ["In our tests on crystals that have gaps under 1.5 eV and no Pb or Bi, the electronic permittivity was up to 40% off.", "The indices and the reflectance, at normal incidence, hold well below the gap and above the vibrations, and the polarisability is by Clausius and Mossotti's relation.", "The listed frequencies are harmonic, at Γ and transverse, with each degenerate set given once. Stability away from Γ wasn't calculated.", "The static permittivity is for a cell that keeps its shape, so it leaves out any part from a piezoelectric strain.", "The remaining notes are on the crystal's structure and ground state.", "Without spin–orbit coupling, the gap in r²SCAN+rVV10 of a compound of Pb, Bi or Po can be far wider than the real one, as it is in PbTe and Bi₂Te₃.", "With spin–orbit coupling a gap in r²SCAN+rVV10 is usually too narrow, so it needn't be nearer the real one than the gap without."], "caution": "Some of these results are doubtful; see the notes after them.", "values": {"static_permittivity": 30.1, "electronic_permittivity": 19.0, "ionic_permittivity": 11.1, "refractive_index": 4.36, "principal_refractive_indices": [4.357, 4.357, 4.357], "birefringence": 0.0, "reflectance_below_the_gap": 0.393, "electronic_polarisability_Å3_per_formula_unit": 27.2, "static_permittivity_tensor": [[30.1, 0, 0], [0, 30.1, 0], [0, 0, 30.1]], "electronic_permittivity_tensor": [[19.0, 0, 0], [0, 19.0, 0], [0, 0, 19.0]], "born_charges_e": [{"site": "Ba", "mean": 2.74}, {"site": "Sr", "mean": 2.7}, {"site": "Au", "mean": -1.05}, {"site": "Bi", "mean": -4.38}], "infrared_active_frequencies_cm-1": [39, 93, 103], "permittivity_that_each_adds": [1.4, 9.43, 0.28], "other_optical_frequencies_cm-1": [], "highest_polar_longitudinal_frequency_cm-1": 115}, "structure": {"cell": {"a": 8.105}, "sites": [["Ba", "4a", 0, 0, 0], ["Sr", "4b", 0.5, 0.5, 0.5], ["Au", "4c", 0.25, 0.25, 0.25], ["Bi", "4d", 0.75, 0.75, 0.75]], "relaxed_in": "r²SCAN+rVV10", "starting_structure": "a calculated one from the Alexandria database"}, "ground_state": {"method": "r²SCAN+rVV10", "program": "dft", "energy_above_hull_meV_per_atom": 44, "magnetic_order": "none"}, "notes_on_the_results": {"notes": ["The least direct gap is only 1.06 eV in r²SCAN+rVV10, whose gaps are usually too narrow, and spin–orbit coupling is left out, so the electronic permittivity and the figures that follow from it may be far off.", "Of the 11.1 that the ions add to the mean permittivity, 9.43 comes from the vibration at 93 cm⁻¹ (kinetic energy 50% Bi, 32% Ba and 18% Sr) and 1.40 from that at 39 cm⁻¹ (69% Au and 17% Bi). The polar vibrations' mean frequency, weighted by what each adds and taken over inverse squares, is 74 cm⁻¹.", "The lowest optical vibration's kinetic energy is 69% Au and 17% Bi, and the highest one's 61% Sr and 38% Ba."], "on_the_method": {"known_error": "In our tests against measurements, in r²SCAN, electronic permittivities over 5, in transition metals' compounds, were typically 16% too high (12 crystals), and static ones from 20 to 40 were 16% off (20, mostly measured at room temperature)."}}, "run_times": {"this_property": ["r²SCAN+rVV10 finite-difference Γ-point phonons with their ground state (4 atoms, 6×6×6 k-mesh): 11 s on 16 vCPUs (AMD EPYC).", "r²SCAN DFPT permittivity and Born charges with their ground state (4 atoms, 6×6×6 k-mesh, 10×10×10 k-mesh for the density and further k-points of its own for the field's response): 73 s on 4 vCPUs (AMD EPYC).", "Together these used 7.8 vCPU-minutes."]}}